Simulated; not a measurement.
{"formula": "Rb3AuI2", "space_group": "Immm", "property": "Mössbauer parameters", "of": {"nucleus": "197Au"}, "method": {"name": "r²SCAN+rVV10", "program": "dft", "known_error": "Those of linear gold(I) were 11 to 38% too small, and those of square-planar gold(III) up to 1.9 mm/s off, most of all where the measured one is near zero."}, "notes": ["Spin–orbit coupling is left out, which can move the gradients at and beside Au and I. In our tests it moved some heavy elements' by next to nothing, and Bi's in Bi₂Se₃ by over half.", "The line was fitted to shifts from −1.47 to +2.45 mm/s, so one outside that range may be further off.", "The remaining notes are on the crystal's structure and ground state.", "In our tests on compounds of Rh, Ir, Pd, Pt or Au with oxygen or a halogen, the gap in r²SCAN+rVV10 was typically 30 to 50% narrower than HSE06's, which may itself be too wide."], "structure": {"cell": {"a": 5.057, "b": 7.183, "c": 15.192}, "sites": [["Rb", "2a", 0, 0, 0], ["Rb", "4i", 0, 0, 0.3428], ["Au", "2d", 0.5, 0, 0.5], ["I", "4j", 0.5, 0, 0.1698]], "relaxed_in": "r²SCAN+rVV10", "starting_structure": "a calculated one, made by putting other elements into a structure from the Materials Project or the Crystallography Open Database and relaxing it with the learned potential PET-OMat"}, "values": {"sites": {"Au": {"isomer_shift_mm_per_s": null, "quadrupole_splitting_mm_per_s": 0.12, "Vzz_1e21_V_per_m2": 1.13, "asymmetry": 0.19, "Vzz_axis": "along a"}}}, "ground_state": {"method": "r²SCAN+rVV10", "program": "dft", "energy_above_hull_meV_per_atom": 45, "magnetic_order": "none"}, "notes_on_the_results": {"notes": ["The parameters are for atoms at rest. Velocities are for the γ ray of 77.3 keV. The splitting has the sign of eQVzz, for the ground level's tabulated quadrupole moment Q of +547 mb (Stone, IAEA, INDC(NDS)-0833, 2021).", "At Au the isomer shift comes out as +8.32 mm/s.", "By Löwdin's projections in the DFT code, Au's d orbitals hold 9.97 electrons, and dxy + dx²−y² − (dxz + dyz)/2 − dz² is 0.00, with z along the axis of Vzz. These counts move charge from anions to cations, so they compare only between sites with like neighbours, and to about 0.03 electron. A positive imbalance makes Vzz more positive, but uneven p orbitals, which aren't counted, often outweigh it.", "The isomer shift is against a source in Pt, from the density at the nucleus by a straight line that is fitted to the measured shifts of 12 sites. It misses those by nearly a fifth of their range, so the shift isn't given as a value."]}, "run_times": {"this_property": ["r²SCAN+rVV10 single point with electric field gradients (6 atoms, 144 k-points): 22 s on 4 vCPUs (Intel Xeon).", "r²SCAN+rVV10 single point (6 atoms, 144 k-points): 16 s on 4 vCPUs (AMD EPYC).", "Together these used 2.5 vCPU-minutes."]}}